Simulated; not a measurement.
{"formula": "Bi12TiO20", "space_group": "I23", "property": "point defect", "of": {"defect": "Ti on Bi's site"}, "method": {"name": "HSE06 supercell at one k-point, with the atoms held where r²SCAN left them after a search in PBEsol, and corrected for its size", "program": "VASP 6.6.1, with our DFT code for the band gap and the permittivities, and pydefect 0.10.1 for the correction", "known_error": "This sort of defect wasn't checked systematically, but donors' levels deeper than 0.1 eV were 0.3 eV from measured ones on average, and anion vacancies' 0.5 eV."}, "notes": ["Charges from +1 to −1 were calculated, in a supercell of 66 atoms whose images lie 10.2 Å apart. There, at one mean-value k-point, away from Γ, VASP relaxed eleven defect structures with PBEsol, and then, with r²SCAN, the best at each charge that the defect held. A relaxation stops, often at its first step in the second functional, once it is predicted to gain under 4 meV more in the first or 8 meV in the second, and that gain is counted. One that runs out of steps may have up to 50 meV left. The size correction (after Kumagai and Oba) uses a static permittivity of 42.", "Only the nearest neighbours are listed, so longer bonds may be left out.", "In such a compound of Bi and Ti, HSE06's gap may be too wide as well as too narrow, and the levels' depths err with it.", "The remaining notes are on the crystal's structure and ground state.", "With spin–orbit coupling a gap in r²SCAN is usually too narrow, so it needn't be nearer the real one than the gap without."], "caution": "Some of these results are doubtful; see the notes after them.", "structure": {"cell": {"a": 10.216}, "sites": [["Bi", "24f", 0.0159, 0.1769, 0.3189], ["Ti", "2a", 0, 0, 0], ["O", "8c", 0.1932, 0.1932, 0.1932], ["O", "8c", 0.3967, 0.3967, 0.3967], ["O", "24f", 0.0125, 0.3667, 0.7479]], "relaxed_in": "r²SCAN", "starting_structure": "a calculated one from the Materials Project"}, "values": {"host_band_gap_eV": 3.53, "stable_charges": [1, 0], "further_charges_may_be_stable": true, "transition_levels": [{"charges": "+1/0", "above_valence_band_eV": 3.1, "below_conduction_band_eV": 0.43}]}, "ground_state": {"method": "r²SCAN", "program": "our DFT code", "energy_above_hull_meV_per_atom": 0, "magnetic_order": "none"}, "notes_on_the_results": {"notes": ["VASP then ran HSE06 on three of the defect's structures and on the perfect cell, with the atoms held. Those are the states that were stable in r²SCAN or might become so, with any other spin that lay lowest in PBEsol but that neither of the two could hold, and the hybrid hasn't tested any other charge. The valence-band top is the perfect cell's highest level, moved by r²SCAN's step from its k-point to the true top, and the gap of 3.5 eV is HSE06's by our DFT code. These values leave out spin–orbit coupling, which narrows the ground state's gap by 0.29 eV.", "As the Fermi level rises through the gap, the defect's charge goes from +1 to 0. (+1/0) lies 3.10 eV above the valence-band top and 0.43 eV below the conduction-band bottom. No negative state was found to be stable in the gap (but no starting structure put a second electron into the first one's distortion).", "Counting from the valence-band top, the study from r²SCAN's energies, in the same gap, has (+1/0) at 2.93 eV. That study's energy at a charge of 0 isn't plain r²SCAN's, whose self-interaction tends to spread a carrier. The trapped electron's energy is taken from its orbital, as calculated in the same structure without that carrier.", "At a charge of +1, it has 4 O at 1.76 to 1.93 Å, where Bi had 3 O at 2.08 to 2.23 Å, and lies 0.4 Å off the site, and one O atom has moved 1.0 Å towards the defect's site. At a charge of 0, with one unpaired electron and 91% of the atoms' spin on one Ti, it has 4 O at 1.90 to 2.02 Å, where Bi had 3 O at 2.08 to 2.23 Å, and lies 0.3 Å off the site, and one O atom has moved 0.9 Å towards the defect's site.", "At a charge of −1, HSE06 leaves a force of 0.8 eV/Å, net of any in the perfect cell, on an atom of a localised state that misses being stable by 0.29 eV, so that state might gain up to some tenths of an eV by relaxing. With self-interaction taken out, the study in r²SCAN traps an electron 0.60 eV from the conduction-band bottom, at a charge of 0. Methods can differ by half an eV or more on such a carrier, even on one structure.", "Where Ti has a partly filled d or f shell, its levels are less sure, since its structures and spins come from semilocal functionals, and a hybrid too can misplace such a shell. At a charge of −1 the extra electrons spread widely from each of the search's usual starting structures that settled in PBEsol, whose conduction band lies too low. So four distorted starting structures were relaxed again at a k-point where that band lies 0.62 eV higher. The lowest structure that kept those electrons localised was relaxed in r²SCAN at the usual k-point, and kept them there too.", "The remaining notes are on the crystal's structure and ground state.", "The ground state's band edges weren't searched for again with spin–orbit coupling, so its gap with that may be too wide.", "Without spin–orbit coupling, a wide gap in r²SCAN of an oxide of Bi is typically within about 10% of the measured edge of absorption."]}, "run_times": {"this_property": ["Our DFT code, r²SCAN single point (33 atoms, 5×5×5 k-mesh): 18 s on 16 vCPUs (AMD EPYC).", "Our DFT code, HSE06 single point with band energies (33 atoms, 3×3×3 k-mesh, bands at 2 k-points): 2.4 min on 16 vCPUs (AMD EPYC).", "Our DFT code, r²SCAN single point with band energies (33 atoms, 32 k-points, bands at 4 k-points): 29 s on 4 vCPUs (AMD EPYC).", "Our DFT code, r²SCAN DFPT Γ-point phonons, permittivity and Born charges with their ground state (33 atoms, 3×3×3 k-mesh, further k-points of its own for the field's response): 3.2 min on 16 vCPUs (AMD EPYC).", "pydefect, finite-size charge corrections, 19 runs: 2 to 5 s each on 4 vCPUs (AMD EPYC), summing to 52 s.", "Its runs, timed or not, include those on the perfect crystal, and the semilocal search for the defect's structures."]}}